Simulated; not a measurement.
{"material": "HfPtSi", "space_group": "Pnma (62)", "method": "Plane-wave PAW DFT in our DFT code, on a perfect, fully ordered crystal, which may really be disordered, or stable only at another pressure or temperature. The main method, r²SCAN, relaxed it at 0 K within its space group, and searched its primitive cell for a lower electronic or magnetic state. Its Fermi surface is in r²SCAN, PBEsol, LAK (the meta-GGA of Lebeda, Aschebrock and Kümmel), HSE06 and r²SCAN with spin–orbit coupling, all from that structure and any moments, with no further search. Spin–orbit coupling is left out unless it's named. The interpolated bands were cut into sheets at a row of energies, for a thermal mean at 295 K, and Chambers's formula was summed over the electrons' semiclassical orbits on them, without magnetic breakdown. Except in any section on phonons, the scattering isn't calculated. Every state is assumed to have either the same mean free path λ or the same relaxation time, whose size then cancels from the weak-field Hall coefficient.", "definitions": "The Hall tensor R is that of E = (R B) × J, and is negative for electrons. Its mean is a third of its trace. The Hall density is 1/|eR|, from that mean, and counts the carriers only for a single round pocket. ρλ is the resistivity times an equal path, and its mean is that of the mean conductivity. The Hall mobility is the size of the mean R over the mean resistivity, so in an anisotropic metal it mixes directions. It's left out where the anisotropy is extreme, or puts it above the mobility for every choice of axes. The ballistic conductance is per area of the named plane. x lies along a, y in the plane of a and b, and z at right angles to both.", "tests": "Our tests, as shares of a Hall tensor's largest component (or of 0.5e-10 m³/C, if that is more), for assumed scattering: in the main method, finer meshes and sheets moved about 4,000 metals' tensors at 0 K by a median 0.3%, about one in 100 by over 10%, and the worst by 56%. Our own sum over the triangles stands in for the orbits where the usual sheets failed, where ρλ differs over tenfold between directions, or where the tensors at 0 and 295 K lie very far apart. In PBEsol, VASP with BoltzTraP2 repeated 131 cells of up to 8 atoms within a median 2.5% for equal paths and 5% for equal times, though a tenth were over about 20% off, and the worst 73%. The finer settings moved the mean transverse magnetoresistance at 100 T nm by a median 0.3% of itself and up to 20%, where it's over 0.001%. HSE06's k-mesh is twice as coarse as the others', and neither it nor the phonons' meshes were tested.", "lab_check": "Our Hall coefficients missed their lab check, which was fixed beforehand for equal paths. In 15 nonmagnetic compounds at room temperature, two of them silicides and none an aluminide, the main method's differed from the measured ones by a median 59%, with one sign wrong, and 5 of 14 elements' signs were wrong too. For equal times the compounds' differed by 57%, with no sign wrong. With the phonons' own scattering they differed by 39%, with no sign wrong, in the 14 that gave a value. Most of the measurements are of films or were read off figures, and three doubtful ones were left out. Other studies of three of our worst misses, which we looked for only afterwards, differ from those used by up to tenfold and lie nearer to ours, so these figures may overstate our errors up to twofold.", "series": ["Crystals in Pnma with 4 Pt, 4 Si and 4 X in the primitive cell: Hall coefficients", "Crystals in Pnma with 4 Hf, 4 Si and 4 X in the primitive cell: Hall coefficients"], "doubts": ["Some of these results are doubtful; see the notes after them."], "with_the_phonons'_scattering": "Its phonons weren't calculated, so its stability is unchecked too.", "Hall_coefficient_at_295_K_for_assumed_scattering_1e-10_m3_C": {"r²SCAN": {"equal_mean_free_paths": {"field along a": -91.5, "field along b": 91.8, "field along c": 90.7, "mean": 30.3}, "equal_relaxation_times": {"field along a": -125.0, "field along b": 53.6, "field along c": 27.8, "mean": -14.4}}, "PBEsol": {"equal_mean_free_paths": {"field along a": -85.7, "field along b": 85.9, "field along c": 77.1, "mean": 25.7}, "equal_relaxation_times": {"field along a": -121.0, "field along b": 47.8, "field along c": 13.5, "mean": -19.9}}, "LAK": {"equal_mean_free_paths": {"field along a": -77.7, "field along b": 88.1, "field along c": 86.0, "mean": 32.1}, "equal_relaxation_times": {"field along a": -103.0, "field along b": 56.6, "field along c": 19.2, "mean": -9.19}}, "HSE06": {"equal_mean_free_paths": {"field along a": -82.4, "field along b": 84.4, "field along c": 104.0, "mean": 35.2}, "equal_relaxation_times": {"field along a": -89.8, "field along b": 64.6, "field along c": 35.7, "mean": 3.5}}, "r²SCAN with spin–orbit coupling": {"equal_mean_free_paths": {"field along a": -131.0, "field along b": 87.5, "field along c": 87.2, "mean": 14.6}, "equal_relaxation_times": {"field along a": -188.0, "field along b": 79.7, "field along c": 37.7, "mean": -23.6}}}, "its_mean_for_equal_paths": {"sign": "All 5 methods with a value have it positive, though they share that assumption.", "range_across_methods_1e-10_m3_C": 20.6, "as_percent_of_their_mean_size": 75.0, "equal_times_give_the_opposite_sign_in": ["r²SCAN", "PBEsol", "LAK", "r²SCAN with spin–orbit coupling"]}, "from_that_mean": {"HSE06": {"sign": "as of holes", "Hall_density_1e22_per_cm3": 0.177, "Hall_density_per_atom": 0.0283, "Hall_mobility_for_each_nm_of_path_cm2_V_s": 2.01}}, "by_band_in_r²SCAN_for_equal_paths": {"about": "The bands near the Fermi level, upwards in energy, but for those with next to no part. Two that a screw axis sticks together on a face of the zone count as one.", "bands": [{"percent_of_the_conductivity": 48.9, "part_of_the_mean_Hall_coefficient_1e-10_m3_C": 144.0}, {"percent_of_the_conductivity": 51.1, "part_of_the_mean_Hall_coefficient_1e-10_m3_C": -114.0}]}, "magnetoresistance": {"about": "The rise of the resistivity in a field, in % and to no finer than 0.001, for equal paths. It depends only on the field times the path. A mean is over fields and currents along x, y and z. These values have no lab check.", "transverse_mean": {"r²SCAN": {"100 T nm": 5.7, "1000 T nm": 180.0}, "PBEsol": {"100 T nm": 5.3, "1000 T nm": 160.0}, "LAK": {"100 T nm": 5.9, "1000 T nm": 180.0}, "HSE06": {"100 T nm": 6.5, "1000 T nm": 200.0}, "r²SCAN with spin–orbit coupling": {"100 T nm": 6.1, "1000 T nm": 190.0}}, "longitudinal_mean": {"r²SCAN": {"100 T nm": 1.4, "1000 T nm": 18.0}, "PBEsol": {"100 T nm": 1.4, "1000 T nm": 18.0}, "LAK": {"100 T nm": 1.4, "1000 T nm": 17.0}, "HSE06": {"100 T nm": 1.4, "1000 T nm": 16.0}, "r²SCAN with spin–orbit coupling": {"100 T nm": 0.97, "1000 T nm": 10.0}}, "in_r²SCAN_at_100_T_nm": {"field along x": {"current along x": 1.7, "current along y": 6.3, "current along z": 13.0}, "field along y": {"current along x": 2.0, "current along y": 0.47, "current along z": 2.9}, "field along z": {"current along x": 5.7, "current along y": 4.3, "current along z": 2.0}}}, "Fermi_surface": {"r²SCAN": {"rho_lambda_1e-16_ohm_m2": {"along a": 195.0, "along b": 111.0, "along c": 199.0, "mean": 156.0}, "mean_speed_1e5_m_s": 3.71, "ballistic_conductance_1e15_S_m2": {"(001)": 0.0413, "(100)": 0.0397, "(010)": 0.0586, "(110)": 0.0558, "(101)": 0.0408, "(011)": 0.0556, "(111)": 0.0539}}, "PBEsol": {"rho_lambda_1e-16_ohm_m2": {"along a": 168.0, "along b": 106.0, "along c": 170.0, "mean": 141.0}, "mean_speed_1e5_m_s": 3.41, "ballistic_conductance_1e15_S_m2": {"(001)": 0.0469, "(100)": 0.0455, "(010)": 0.0624, "(110)": 0.0601, "(101)": 0.0467, "(011)": 0.0603, "(111)": 0.0588}}, "LAK": {"rho_lambda_1e-16_ohm_m2": {"along a": 199.0, "along b": 112.0, "along c": 213.0, "mean": 161.0}, "mean_speed_1e5_m_s": 3.89, "ballistic_conductance_1e15_S_m2": {"(001)": 0.0391, "(100)": 0.0386, "(010)": 0.0578, "(110)": 0.0549, "(101)": 0.0392, "(011)": 0.0545, "(111)": 0.0528}}, "HSE06": {"rho_lambda_1e-16_ohm_m2": {"along a": 224.0, "along b": 116.0, "along c": 248.0, "mean": 175.0}, "mean_speed_1e5_m_s": 4.5, "ballistic_conductance_1e15_S_m2": {"(001)": 0.0342, "(100)": 0.0344, "(010)": 0.0546, "(110)": 0.0515, "(101)": 0.0349, "(011)": 0.0512, "(111)": 0.0493}}, "r²SCAN with spin–orbit coupling": {"rho_lambda_1e-16_ohm_m2": {"along a": 218.0, "along b": 132.0, "along c": 274.0, "mean": 190.0}, "mean_speed_1e5_m_s": 3.2, "ballistic_conductance_1e15_S_m2": {"(001)": 0.0314, "(100)": 0.035, "(010)": 0.0486, "(110)": 0.0469, "(101)": 0.0332, "(011)": 0.0459, "(111)": 0.0446}}}, "at_0_K": {"Hall_coefficient_1e-10_m3_C": {"r²SCAN": {"equal_mean_free_paths": {"field along a": -72.5, "field along b": 75.0, "field along c": 107.0, "mean": 36.4}, "equal_relaxation_times": {"field along a": -72.1, "field along b": 58.3, "field along c": 44.4, "mean": 10.2}}, "PBEsol": {"equal_mean_free_paths": {"field along a": -79.2, "field along b": 68.4, "field along c": 94.9, "mean": 28.0}, "equal_relaxation_times": {"field along a": -76.4, "field along b": 52.2, "field along c": 29.1, "mean": 1.64}}, "LAK": {"equal_mean_free_paths": {"field along a": -54.0, "field along b": 82.1, "field along c": 101.0, "mean": 43.1}, "equal_relaxation_times": {"field along a": -55.6, "field along b": 63.9, "field along c": 33.6, "mean": 14.0}}, "HSE06": {"equal_mean_free_paths": {"field along a": -55.3, "field along b": 87.6, "field along c": 117.0, "mean": 49.8}, "equal_relaxation_times": {"field along a": -45.2, "field along b": 72.1, "field along c": 47.4, "mean": 24.8}}, "r²SCAN with spin–orbit coupling": {"equal_mean_free_paths": {"field along a": -201.0, "field along b": 20.9, "field along c": 105.0, "mean": -24.9}, "equal_relaxation_times": {"field along a": -246.0, "field along b": 98.7, "field along c": 63.0, "mean": -28.2}}}, "largest_change_of_a_component_with_finer_meshes_and_sheets_in_r²SCAN": {"equal_mean_free_paths": {"1e-10_m3_C": 0.26, "percent_of_the_largest_component": 0.2}, "equal_relaxation_times": {"1e-10_m3_C": 0.16, "percent_of_the_largest_component": 0.2}}}, "copper_calculated_likewise": {"Hall_coefficient_at_295_K_1e-10_m3_C": {"with_the_phonons'_scattering": {"r²SCAN": -0.399, "PBEsol": -0.389, "RPBE": -0.477}, "equal_mean_free_paths": {"r²SCAN": -0.357, "PBEsol": -0.358, "LAK": -0.35, "HSE06": -0.375}, "equal_relaxation_times": {"r²SCAN": -0.452, "PBEsol": -0.453, "LAK": -0.444, "HSE06": -0.472}}, "transverse_magnetoresistance_at_100_T_nm_percent": {"r²SCAN": 0.027, "PBEsol": 0.027, "LAK": 0.027, "HSE06": 0.028}}, "structure_in_r²SCAN": {"conventional_cell": {"lengths_A": [6.5649, 3.8863, 7.5257], "angles_deg": [90.0, 90.0, 90.0]}, "primitive_vectors_A": [[6.5649, 0.0, 0.0], [0.0, 3.8863, 0.0], [0.0, 0.0, 7.5257]], "fractional_sites": [["Hf", 0.0252, 0.25, 0.177], ["Hf", 0.4748, 0.75, 0.677], ["Hf", 0.9748, 0.75, 0.823], ["Hf", 0.5252, 0.25, 0.323], ["Pt", 0.1451, 0.25, 0.5656], ["Pt", 0.3549, 0.75, 0.0656], ["Pt", 0.8549, 0.75, 0.4344], ["Pt", 0.6451, 0.25, 0.9344], ["Si", 0.2611, 0.25, 0.8776], ["Si", 0.2389, 0.75, 0.3776], ["Si", 0.7389, 0.75, 0.1224], ["Si", 0.7611, 0.25, 0.6224]]}, "notes_on_the_results": {"doubts": ["In r²SCAN, LAK, HSE06 and r²SCAN with spin–orbit coupling its Fermi surface is small, so a slight shift of its bands or slight doping could change these values greatly.", "The mean Hall coefficient's sign depends on the scattering: r²SCAN's for equal paths is the opposite of that for equal times, and so may be wrong.", "In r²SCAN its bands' parts of the mean Hall coefficient for equal paths nearly cancel, so unequal scattering could change even its sign."]}, "run_times": ["r²SCAN relaxation of the crystal, with a search for lower electronic states, in our DFT code (12 atoms): 393 s on 32 vCPUs (AMD EPYC 9755).", "r²SCAN Fermi sheets at 295 K, with their orbits in a magnetic field, in our DFT code (12 atoms): 150 s on 16 vCPUs (AMD EPYC).", "r²SCAN Fermi sheets at 0 K, with their orbits in a magnetic field, in our DFT code, 2 runs (12 atoms): 29 to 178 s each on 16 vCPUs (AMD EPYC 9755, AMD EPYC 9R45).", "PBEsol Fermi sheets at 295 K, with their orbits in a magnetic field, in our DFT code (12 atoms): 287 s on 16 vCPUs (Intel Xeon).", "PBEsol Fermi sheets at 0 K, with their orbits in a magnetic field, in our DFT code (12 atoms): 21 s on 16 vCPUs (AMD EPYC 9R45).", "LAK Fermi sheets at 295 K, with their orbits in a magnetic field, in our DFT code (12 atoms): 135 s on 16 vCPUs (Intel Xeon).", "LAK Fermi sheets at 0 K, with their orbits in a magnetic field, in our DFT code (12 atoms): 33 s on 16 vCPUs (AMD EPYC).", "HSE06 Fermi sheets at 295 K, with their orbits in a magnetic field, in our DFT code (12 atoms): 140 s on 16 vCPUs (AMD EPYC).", "HSE06 Fermi sheets at 0 K, with their orbits in a magnetic field, in our DFT code (12 atoms): 197 s on 16 vCPUs (AMD EPYC 9755).", "r²SCAN with spin–orbit coupling Fermi sheets at 295 K, with their orbits in a magnetic field, in our DFT code (12 atoms): 317 s on 16 vCPUs (AMD EPYC).", "r²SCAN with spin–orbit coupling Fermi sheets at 0 K, with their orbits in a magnetic field, in our DFT code (12 atoms): 290 s on 16 vCPUs (AMD EPYC 9755)."]}